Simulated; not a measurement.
{"formula": "CoSiO3", "space_group": "Pbca", "property": "magnetic ground state among collinear orders", "method": {"name": "r²SCAN+U (U = 2.3 eV on Co)", "program": "dft", "known_error": "On oxides and halides with a U in our tests, it told rightly whether a magnet has a net moment or is an antiferromagnet in 158 of 184, missed measured ordered moments by 0.3 μB on average, and gave an order to 10 of 11 that really have none. Its competing phases and elements may have used any of our builds. Put on one zero, their energies agreed within 0.13 meV per atom in nine of ten, but about one magnetic run in fifty ended in another state."}, "notes": ["The moments are spins alone, and a site's is that within a sphere whose radius is about 0.4 of its atom's shortest bond.", "A label such as Co1 counts that element's sites, in the structure's order.", "The measured crystal that matches it was made under high pressure, and may be only metastable at normal pressure.", "In our tests on oxides, the gap in r²SCAN with a U missed measured ones by 0.5 eV on average, and was about as often too wide as too narrow."], "caution": "Some of these results are doubtful; see the notes after them.", "structure": {"cell": {"a": 5.207, "b": 18.344, "c": 8.915}, "sites": [["Co", "8c", 0.13, 0.1238, 0.1546], ["Co", "8c", 0.1393, 0.1233, 0.5122], ["Si", "8c", 0.0513, 0.728, 0.6596], ["Si", "8c", 0.2063, 0.0273, 0.8357], ["O", "8c", 0.0368, 0.684, 0.1619], ["O", "8c", 0.0555, 0.6909, 0.4971], ["O", "8c", 0.0955, 0.5525, 0.6981], ["O", "8c", 0.1758, 0.1965, 0.7304], ["O", "8c", 0.1902, 0.5679, 0.9827], ["O", "8c", 0.2071, 0.5613, 0.3401]], "relaxed_in": "r²SCAN+U (U = 2.3 eV on Co)", "starting_structure": "a measured one from the Crystallography Open Database"}, "values": {"magnetic_order": "antiferromagnetic", "kind_of_order_is_decided_in_this_method": true, "net_moment_μB_per_formula_unit": 0.0, "site_moments_μB": {"Co1": [2.63, -2.63], "Co2": [2.57, -2.57], "O1": [0.08, -0.08], "O2": [0.06, -0.06], "O5": [0.06, -0.06], "O6": [0.08, -0.08]}, "list_of_orders": [{"order": "the ground state's order (spins opposed in none of the Co1–Co2 pairs at 2.96 Å, none of the Co1–Co1 pairs at 3.11 Å, all of the Co2–Co2 pairs at 4.76 Å and all of the Co1–Co2 pairs at 4.81 Å)", "energy_meV_per_magnetic_atom": -2.0}, {"order": "spins opposed in none of the Co1–Co2 pairs at 2.96 Å, none of the Co1–Co1 pairs at 3.11 Å, none of the Co2–Co2 pairs at 4.76 Å and all of the Co1–Co2 pairs at 4.81 Å", "energy_meV_per_magnetic_atom": -1.1}, {"order": "spins opposed in none of the Co1–Co2 pairs at 2.96 Å, none of the Co1–Co1 pairs at 3.11 Å, half of the Co2–Co2 pairs at 4.76 Å and half of the Co1–Co2 pairs at 4.81 Å", "energy_meV_per_magnetic_atom": -1.0}, {"order": "parallel spins", "energy_meV_per_magnetic_atom": 0}, {"order": "spins opposed in all of the Co1–Co2 pairs at 2.96 Å, none of the Co1–Co1 pairs at 3.11 Å, half of the Co2–Co2 pairs at 4.76 Å and all of the Co1–Co2 pairs at 4.81 Å", "energy_meV_per_magnetic_atom": 6.5}]}, "ground_state": {"method": "r²SCAN+U", "program": "dft", "energy_above_hull_meV_per_atom": 6}, "notes_on_the_results": {"notes": ["By their coarse meshes of k-points, the list's energies can be several meV off.", "Spins are parallel out to 3.19 Å, and opposed in all of the Co2–Co2 pairs at 4.76 Å and in all of the Co1–Co2 pairs at 4.81 Å. The spins form alternating (010) layers, 4.6 Å apart.", "This is the lowest state found from 82 collinear starts. The list's distances and energies, per Co, are from rougher runs with fewer k-points, on the structure relaxed from parallel spins. With the full k-points, and relaxed only where that promised a gain, this state lies 2.0 meV per Co below parallel spins. Relaxing this order promised next to no gain, so its structure is the one to which the parallel start relaxed. The list leaves out further states, from −0.9 up.", "The electrons with a U may settle in several states, and this is the lowest that a search found in this cell."]}}